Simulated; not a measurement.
{"formula": "LiScTeS4", "space_group": "Imma", "property": "refractive index and optical absorption", "method": {"name": "r²SCAN by independent particles, moved to HSE06's gap, without excitons, local fields, phonons or spin–orbit coupling", "program": "dft", "known_error": "In our tests on 54 crystals with direct gaps over 1.2 eV, it missed the refractive index measured below the gap by 3% on average, while Abbe numbers were about a quarter too high, and absorption near the edge was often only half the measured."}, "notes": ["If p, d or f levels of Te form a band edge, spin–orbit coupling mixes them, which can brighten a weak or forbidden transition, though not one that parity forbids.", "The onsets share the error of HSE06's gap. In our tests on 150 semiconductors to which it gave 1 to 4 eV, HSE06 missed the measured gap by 0.3 eV on average, and was up to about 1 eV too narrow in ionic ones.", "Coordinates of k are in the reciprocal axes of the conventional cell."], "caution": "Some of these results are doubtful; see the notes after them.", "values": {"refractive_index_at_long_wavelengths": 3.04, "electronic_permittivity": 9.23, "refractive_index_at_589_nm": 4.04, "refractive_index_at_589_nm_by_polarisation": {"along a": 3.78, "along b": 4.29, "along c": 4.03}, "birefringence_at_long_wavelengths": 0.169, "birefringence_at_589_nm": 0.508, "abbe_number": null, "onset_of_direct_absorption_at_1_per_μm_eV": 2.07, "onset_above_band_gap_eV": 0.82, "onset_of_direct_absorption_at_10_per_μm_eV": 2.2, "direct_absorption_at_589_nm_per_μm": 3.0, "efficiency_of_an_ideal_solar_cell_0.5_μm_thick_by_direct_absorption_percent": 11.3}, "structure": {"cell": {"a": 7.499, "b": 7.677, "c": 10.908}, "sites": [["Li", "4e", 0, 0.25, 0.6415], ["Sc", "4c", 0.25, 0.25, 0.25], ["Te", "4a", 0, 0, 0], ["S", "8h", 0, 0.0191, 0.2418], ["S", "8i", 0.2477, 0.25, 0.011]], "relaxed_in": "r²SCAN", "starting_structure": "a calculated one from the Alexandria database"}, "ground_state": {"method": "r²SCAN", "program": "dft", "energy_above_hull_meV_per_atom": 42, "magnetic_order": "none"}, "notes_on_the_results": {"notes": ["Every transition is moved up by 0.37 eV, which makes the least direct gap 1.92 eV, as in HSE06. The band gap in HSE06 is 1.25 eV, and without phonons nothing is absorbed between the two.", "The transition across r²SCAN's least direct gap, at the zone-boundary point k = (0, 0, 1), is forbidden or nearly so: its Kane energy 2|p|²/m is under 0.01 eV. The first transition at that point whose mean Kane energy is 1 eV or more lies 0.35 eV higher.", "The polarisations' onsets lie close together: their spread, from where one reaches 1 per μm to where all do, is 0.02 eV.", "Up to 9 eV, the mean ε₂, smoothed by 0.1 eV, has peaks of 13 at 3.0 eV and 12 at 4.3 eV.", "Light of 589 nm lies above the direct gap, so the index there is the real part of a complex one, which we haven't tested and which can change fast with the wavelength. The mean index rises by 0.3537 from 656 to 486 nm, for an Abbe number of 8.6, which doesn't count, since the crystal absorbs at or near those wavelengths.", "Sunlight (AM1.5G) offers 37.7 mA/cm² above the band gap of 1.25 eV, of which a film 500 nm thick on a mirror, with no reflection at its front, absorbs 13.3 by direct transitions. With only the radiative loss of a perfect absorber with that gap, a film's efficiency would be 11.3%. With so indirect a gap a real film also absorbs with a phonon's help, as silicon does, and could be far more efficient.", "Spin–orbit coupling, which is left out, narrows the least direct gap by 0.15 eV, and may move the onsets by as much.", "The remaining notes are on the crystal's structure and ground state.", "Without spin–orbit coupling, a narrow gap in r²SCAN of a compound of Sb, Te, Hg or Tl can be too wide as well as too narrow."]}, "run_times": {"this_property": ["HSE06 single point with band energies (14 atoms, 48 k-points, bands at 3 k-points): 33 s on 16 vCPUs (Intel Xeon).", "r²SCAN single point with independent-particle optics (14 atoms, 72 k-points, 36-point k-mesh for the optics, 123 bands, k·p interpolation between the k-points): 1.7 min on 4 vCPUs (Intel Xeon).", "r²SCAN single point with independent-particle optics (14 atoms, 72 k-points, 1 k-point for the optics, 34 empty bands): 20 s on 4 vCPUs (Intel Xeon).", "Together these used 17 vCPU-minutes."]}}